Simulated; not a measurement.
{"formula": "BaMg3Zn", "space_group": "P6_3/mmc", "property": "relaxed structure and formation energy", "method": {"name": "r²SCAN", "program": "dft", "known_error": "On alloys and other crystals with few anions or none in our tests, it missed measured formation enthalpies by 0.05 eV per atom and volumes by 1.5% on average. Its competing phases and elements may have used any of our builds. Put on one zero, their energies agreed within 0.13 meV per atom in nine of ten, but about one magnetic run in fifty ended in another state."}, "notes": ["A learned potential took the relaxation's first steps, and DFT finished it. No distortion of lower symmetry was looked for, except any that an order of spins or orbitals brings, so the crystal may be unstable against one.", "The hull is built from a list of measured and predicted phases of these elements, in the same method. Most of those were relaxed by a learned potential and then loosely by DFT, which in a few left the potential's cell as it was.", "The states at the Fermi level are averaged over about 0.1 eV.", "The formation energy is relative to bcc Ba, hcp Mg and hcp Zn.", "Our list of phases has no other structure of this formula, so none was compared."], "values": {"formation_energy_eV_per_atom": -0.026, "energy_above_hull_meV_per_atom": 102, "cohesive_energy_eV_per_atom": 1.75, "band_gap_eV": 0.0, "states_at_fermi_level_per_eV_per_atom": 0.68, "unenhanced_sommerfeld_coefficient_mJ_per_K2_per_mol_of_atoms": 1.6, "density_g_per_cm3": 3.29, "volume_Å3_per_atom": 27.8, "magnetic_order": "none", "dimensions_of_bonding": 3, "is_polar": false, "nearest_neighbours_Å": {"Mg–Zn": 2.73, "Ba–Mg": 3.62}, "neighbours": {"Ba": "12 Mg at 3.62 Å [anticuboctahedron]", "Mg": "2 Zn at 2.73 Å (68° apart), 2 Mg at 3.31 Å and 4 Ba at 3.62 Å", "Zn": "6 Mg at 2.73 Å and 2 Zn at 3.07 Å"}, "lowest_mixture_of_other_formulas": [{"formula": "BaMg9Zn2", "space_group": "I4_1/amd", "share_of_atoms": 0.431, "formation_energy_eV_per_atom": -0.113, "structure_is_from": "Alexandria"}, {"formula": "BaMg2", "space_group": "P6_3/mmc", "share_of_atoms": 0.415, "formation_energy_eV_per_atom": -0.097, "structure_is_from": "the Materials Project"}, {"formula": "BaZn5", "space_group": "Cmcm", "share_of_atoms": 0.154, "formation_energy_eV_per_atom": -0.26, "structure_is_from": "the Materials Project"}], "energy_above_that_mixture_meV_per_atom": 102}, "structure": {"cell": {"a": 7.229, "c": 6.143}, "sites": [["Ba", "2c", "1/3", "2/3", 0.25], ["Mg", "6h", 0.8194, 0.6388, 0.25], ["Zn", "2a", 0, 0, 0]], "relaxed_in": "r²SCAN", "before_relaxation": {"source": "a calculated one from the Alexandria database", "space_group": "P6_3/mmc", "cell": {"a": 7.229, "c": 6.187}, "sites": [["Ba", "2c", "1/3", "2/3", 0.25], ["Mg", "6h", 0.8171, 0.6342, 0.25], ["Zn", "2a", 0, 0, 0]]}}, "notes_on_the_results": {"notes": ["No lower state came from starting with parallel or opposed spins."]}, "run_times": {"relaxation_and_ground_state": ["The learned potential PET-MAD, first guess at the structure, which DFT may not use (10 atoms): 15 s on 4 vCPUs (Intel Xeon).", "r²SCAN single point, 7 runs (10 atoms): from 8 s (392 k-points) to 30 s (150 k-points, spin-polarised, light settings) on 4 vCPUs, summing to 1.7 min.", "r²SCAN single point, 3 runs (20 atoms, spin-polarised, light settings): from 10 s to 20 s (both of those: 108 k-points) on 16 vCPUs, summing to 47 s.", "r²SCAN relaxation (10 atoms, 150 k-points, 4 steps): 15 s on 4 vCPUs (Intel Xeon).", "r²SCAN relaxation (10 atoms, 392 k-points, 7 steps): 12 s on 16 vCPUs (Intel Xeon).", "r²SCAN single point with band energies (10 atoms, 252 k-points, bands at 92 k-points): 11 s on 16 vCPUs (AMD EPYC).", "Together these used 27 vCPU-minutes."]}}